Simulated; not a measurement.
{"formula": "MnCr2TeO8", "space_group": "Cmmm", "property": "lattice thermal conductivity", "of": {"temperature_K": 600}, "method": {"name": "the phonons' Boltzmann equation with three-phonon, four-phonon and isotope scattering but none by spins, and wave-like tunnelling between branches, on forces from r²SCAN+U", "program": "The DFT code, phono3py 4.13 and FourPhonon 1.3, with our own scripts for the force constants", "known_error": "In our test of r²SCAN near 300 K on 44 crystals that are bonded in three dimensions, it lay typically 13% above single crystals' measured values and 50% above polycrystals', and one in ten was off by a factor of 2. None of those was a metal or a magnet, or held hydrogen."}, "notes": ["The conductivity is a mean over directions, for the perfect lattice as it is at 0 K, whether or not that survives to this temperature.", "The forces are those of the antiferromagnetic state that was calculated, at 0 K. Heat that the spins carry is left out, and so is their scattering of phonons. That scattering would lower the lattice's part, above all where the spins are disordered. In our test at 300 K, MnF₂, MnO and MnTe, and NiO and Fe₂O₃ with a U, came out at 0.7 to 1.4 times their measured conductivities, but Cr₂O₃ at 3.4 times.", "The strongest bonds set the cubic forces' share, which says little of a loosely held atom.", "The carriers' medians are weighted by the heat that each mode carries, and that of the free path needn't be the product of the other two. These medians follow whichever modes still carry the heat, so more scattering can raise them.", "Branches are counted from the lowest at each wavevector.", "The phonons' mesh has 686 wavevectors, and a listed mode's share of the heat is that of all its equivalent wavevectors together. The modes nearest Γ also stand for the longer waves that the mesh misses, so their shares, and those of the lowest frequencies, depend on the mesh.", "Tunnelling between branches is in the conductivity, and is left out of the shares of the heat and of the medians.", "The crystal is taken as perfectly ordered, and any mixing of its elements on one kind of site, as in a solid solution, would usually lower the conductivity, and greatly if their masses differ widely.", "An element's sites are numbered in the order in which the structure lists them.", "The heat capacity and the diffusivity too are the vibrations' alone.", "Wavevectors q are in the reciprocal axes of the conventional cell.", "The values leave out spin–orbit coupling.", "The remaining notes are on the crystal's structure and ground state.", "In our tests on oxides, the gap in r²SCAN with a U missed measured ones by 0.5 eV on average, and was about as often too wide as too narrow.", "r²SCAN+U can choose the wrong magnetic order, or give one to a crystal that really has none."], "caution": "Some of these results are doubtful; see the notes after them.", "structure": {"cell": {"a": 6.288, "b": 6.47, "c": 5.986}, "sites": [["Mn", "2a", 0, 0, 0], ["Cr", "4l", 0, 0.5, 0.2406], ["Te", "2d", 0, 0, 0.5], ["O", "4g", 0.2971, 0, 0], ["O", "4h", 0.302, 0, 0.5], ["O", "8n", 0, 0.1908, 0.2499]], "relaxed_in": "r²SCAN+U (U = 1.7 eV on Mn and 1 eV on Cr)", "starting_structure": "a calculated one from the Alexandria database"}, "values": {"conductivity_W_per_m_K": 16, "conductivity_by_axis_W_per_m_K": {"a": 15, "b": 11, "c": 20}, "isotopically_pure_conductivity_W_per_m_K": 16, "conductivity_in_100_nm_grains_W_per_m_K": 11, "conductivity_by_axis_within_one_100_nm_grain_W_per_m_K": {"a": 9.8, "b": 8.0, "c": 14}, "frequency_below_which_heat_is_carried_in_100_nm_grains_cm-1": {"50%": 140, "90%": 340}, "percent_of_heat_by_the_lowest_three_branches_in_100_nm_grains": 63, "lattice_thermal_diffusivity_mm2_per_s": 4.2, "isochoric_heat_capacity_MJ_per_m3_K": 3.7, "heat_carriers": {"median_free_path_nm": 34, "median_speed_km_per_s": 4.2, "median_lifetime_ps": 7.6, "percent_of_heat_capacity_that_carries_half_the_heat": 1.3}, "frequency_below_which_heat_is_carried_cm-1": {"50%": 109, "90%": 291}, "percent_of_heat_by_frequency_cm-1": {"0 to 50": 12, "50 to 100": 32, "100 to 150": 24, "150 to 200": 11, "200 to 250": 7, "250 to 300": 5, "300 to 350": 3, "350 to 400": 3, "over 400": 3}, "percent_of_heat_by_branch": {"1": 31, "2": 24, "3": 20, "4": 4, "5": 2, "6": 3, "7 to 36": 16}, "modes_that_carry_the_most_heat": [{"branch": 3, "at": "q = (0, 0, 1/7)", "equivalent_wavevectors": 2, "frequency_cm-1": 72, "speed_km_per_s": 9.0, "lifetime_ps": 31, "percent_of_heat": 3.2}, {"branch": 3, "at": "q = (1/7, 1/7, 1/7)", "equivalent_wavevectors": 8, "frequency_cm-1": 108, "speed_km_per_s": 8.2, "lifetime_ps": 9.8, "percent_of_heat": 2.4}, {"branch": 3, "at": "q = (1/7, 1/7, 0)", "equivalent_wavevectors": 4, "frequency_cm-1": 76, "speed_km_per_s": 8.2, "lifetime_ps": 16, "percent_of_heat": 2.2}, {"branch": 3, "at": "q = (1/7, 0, 1/7)", "equivalent_wavevectors": 4, "frequency_cm-1": 101, "speed_km_per_s": 8.8, "lifetime_ps": 11, "percent_of_heat": 1.7}, {"branch": 3, "at": "q = (0, 1/7, 1/7)", "equivalent_wavevectors": 4, "frequency_cm-1": 90, "speed_km_per_s": 8.1, "lifetime_ps": 13, "percent_of_heat": 1.7}, {"branch": 1, "at": "q = (0, 1/7, 1/7)", "equivalent_wavevectors": 4, "frequency_cm-1": 49, "speed_km_per_s": 5.0, "lifetime_ps": 31, "percent_of_heat": 1.6}, {"branch": 2, "at": "q = (0, 0, 1/7)", "equivalent_wavevectors": 2, "frequency_cm-1": 44, "speed_km_per_s": 5.4, "lifetime_ps": 44, "percent_of_heat": 1.6}, {"branch": 1, "at": "q = (1/7, 1/7, 1/7)", "equivalent_wavevectors": 8, "frequency_cm-1": 58, "speed_km_per_s": 4.3, "lifetime_ps": 23, "percent_of_heat": 1.6}], "heat_capacity_weighted_anharmonic_linewidth_percent_of_frequency": 1.5, "cubic_forces_at_classical_thermal_displacements_percent_of_harmonic": 18, "four_phonon_percent_of_heat_carrying_phonons_scattering": 8, "tunnelling_percent_of_conductivity": 3}, "ground_state": {"method": "r²SCAN+U", "program": "dft", "energy_above_hull_meV_per_atom": 36, "magnetic_order": "antiferromagnetic"}, "notes_on_the_results": {"notes": ["The force constants were fitted to the forces in 58 randomly displaced supercells, without the long-range forces of Born charges, which couldn't be calculated.", "The conductivity would be 9% higher without four-phonon scattering, and unchanged in the relaxation-time approximation.", "Our own correction for the longest sound waves, which phono3py's mesh samples poorly, gives 12% of the conductivity.", "The grains' walls are taken to scatter every phonon. The conductivity in grains includes 0.47 W/(m K) of tunnelling, which was calculated again with the walls' scattering added to the modes' widths. The values by axis within one grain include tunnelling.", "By the fitted force constants, the lowest optical mode at Γ is 118 cm⁻¹, with 100% of its kinetic energy on O (47% on O3 and 33% on O2); and the lowest mode of the waves that double the cell, at q = (0, 0, 1/2), is 107 cm⁻¹, moving the atoms mostly along b, with 59% of its kinetic energy on Te, 21% on Cr and 20% on O (11% on O3). A mode can be low because its atoms are heavy, so these shares needn't show which atom is held most loosely.", "A separate calculation of its harmonic spectrum, by frozen waves, found no imaginary mode at its own wavevectors.", "The remaining notes are on the crystal's structure and ground state.", "In rougher runs, whose k-points may differ, another magnetic order lies only 1.5 meV per Mn or Cr atom above the one that is given, and has a gap in r²SCAN+U that is about 0.3 eV wider."]}, "run_times": {"this_property": ["Drawing of randomly displaced supercells: 2 s on 4 vCPUs (AMD EPYC).", "r²SCAN+U single point, 62 runs (spin-polarised): from 73 s (72 atoms, 24 k-points) to 9.9 min (120 atoms, 48 k-points) on 16 vCPUs (AMD EPYC), summing to 3.1 h.", "PBEsol+U single point, 12 runs (24 atoms, spin-polarised): from 7 s to 17 s (both of those: 3×3×3 k-mesh, light settings) on 4 vCPUs (AMD EPYC), summing to 2.5 min.", "PBEsol+U single point (24 atoms, 360 k-points, spin-polarised): 12 s on 16 vCPUs (AMD EPYC).", "PBEsol+U search for the lowest filling of the orbitals, 2 runs (24 atoms, 3×3×3 k-mesh, spin-polarised, light settings): 17 to 21 s each on 4 vCPUs (AMD EPYC).", "PBEsol+U relaxation, 2 runs (24 atoms, spin-polarised): 23 s (96 k-points, 10 steps) and 30 s (150 k-points, 9 steps) on 16 vCPUs (AMD EPYC).", "PBEsol+U single point with band energies (24 atoms, 360 k-points, bands at 184 k-points, spin-polarised): 40 s on 16 vCPUs (AMD EPYC).", "phono3py and FourPhonon, phonon Boltzmann transport with three-phonon scattering and randomly sampled four-phonon processes, after a fit of force constants to given forces (12 atoms, 686 three-phonon q-points): 6.3 min on 16 vCPUs (AMD EPYC).", "Together these used 52 vCPU-hours."]}}